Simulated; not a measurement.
{"formula": "GaAlAs2", "space_group": "R3m", "property": "point defect", "of": {"defect": "As vacancy", "site": ["As", "3a", 0, 0, 0.6247]}, "method": {"name": "HSE06 supercell at one k-point, with the atoms held where r²SCAN left them after a search in PBEsol, and corrected for its size", "program": "VASP 6.6.1, with our DFT code for the band gap and the permittivities, and pydefect 0.10.1 for the correction", "known_error": "Seven anion vacancies' levels were 0.5 eV from measured ones on average."}, "notes": ["Only the nearest neighbours are listed, so longer bonds may be left out.", "The remaining notes are on the crystal's structure and ground state.", "The gap in r²SCAN is typically 20 to 30% too narrow, by our tests."], "caution": "Some of these results are doubtful; see the notes after them.", "structure": {"cell": {"a": 4.012, "c": 19.652}, "sites": [["Ga", "3a", 0, 0, 0], ["Al", "3a", 0, 0, 0.4995], ["As", "3a", 0, 0, 0.125], ["As", "3a", 0, 0, 0.6247]], "relaxed_in": "r²SCAN", "starting_structure": "a calculated one from the Materials Project"}, "values": {"host_band_gap_eV": 1.72, "stable_charges": [3, 1, -1, -3], "further_charges_may_be_stable": true, "transition_levels": [{"charges": "+3/+1", "above_valence_band_eV": 0.25, "below_conduction_band_eV": 1.46}, {"charges": "+1/-1", "above_valence_band_eV": 0.85, "below_conduction_band_eV": 0.87}, {"charges": "-1/-3", "above_valence_band_eV": 1.63, "below_conduction_band_eV": 0.09}]}, "ground_state": {"method": "r²SCAN", "program": "our DFT code", "energy_above_hull_meV_per_atom": 3, "magnetic_order": "none"}, "notes_on_the_results": {"notes": ["Charges from +3 to −3 were calculated, in a supercell of 48 atoms whose images lie 10.6 Å apart. There, at one mean-value k-point, away from Γ, VASP relaxed 21 defect structures with PBEsol, and then, with r²SCAN, the best at each charge that the defect held. A relaxation stops, often at its first step in the second functional, once it is predicted to gain under 4 meV more in the first or 8 meV in the second, and that gain is counted. One that runs out of steps may have up to 50 meV left. The size correction (after Kumagai and Oba) uses a static permittivity of 11.7 to 11.8 by axis. Of two sites it is on the one that is lowest at a charge of +3, by 0.39 eV in PBEsol. Its other charges were started only there, and on another site its levels may differ.", "VASP then ran HSE06 on seven of the defect's structures and on the perfect cell, with the atoms held. Those are the states that were stable in r²SCAN or might become so, and the hybrid hasn't tested any other charge. The valence-band top is the perfect cell's highest level, moved by r²SCAN's step from its k-point to the true top, and the gap of 1.7 eV is HSE06's by our DFT code.", "As the Fermi level rises through the gap, the defect's charge goes from +3 to +1, then −1, then −3. (+3/+1) lies 0.25 eV above the valence-band top and 1.46 eV below the conduction-band bottom. It takes more than one electron at once (negative U), and there the charge +2 lies 0.15 eV higher. (+1/−1) lies 0.85 eV above the valence-band top and 0.87 eV below the conduction-band bottom. It takes more than one electron at once, but there the charge 0 lies 0.09 eV higher, so near that a negative U isn't shown. (−1/−3) lies 1.63 eV above the valence-band top and 0.09 eV below the conduction-band bottom. It takes more than one electron at once, but there the charge −2 lies 0.02 eV higher, so near that a negative U isn't shown.", "Counting from the valence-band top, the study from r²SCAN's energies, in the same gap, has (+3/+1) at 0.17 eV; (+1/−1) at 0.78 eV; (−1/−2) at 1.50 eV; (−2/−3) at 1.56 eV.", "At a charge of +3, its 3 nearest Ga (at first 2.46 Å away) move about 0.5 Å outwards, and its nearest Al (at first 2.46 Å away) moves about 0.55 Å outwards. At a charge of +1, its 3 nearest Ga (at first 2.46 Å away) move by up to 0.5 Å outwards and 0.4 Å inwards, and its nearest Al (at first 2.46 Å away) moves about 0.3 Å outwards. At a charge of −1, its 3 nearest Ga (at first 2.46 Å away) move about 0.45 Å inwards, and its nearest Al (at first 2.46 Å away) moves about 0.4 Å inwards. At a charge of −3, one Al atom nearby moves 1.2 Å towards the site, and then has 3 Ga at 2.64 Å and 3 As at 2.80 to 2.84 Å.", "That near the valence-band top, and at so high a charge, (+3/+1) may not lie in the gap at all, given the error of the correction for the cell's size. That near the conduction-band bottom, and at so high a charge, (−1/−3) may not lie in the gap at all, given the error of the correction for the cell's size."]}, "run_times": {"this_property": ["Our DFT code, r²SCAN single point (4 atoms, 108 k-points): 4 s on 4 vCPUs (AMD EPYC).", "Our DFT code, HSE06 single point with band energies (4 atoms, 196 k-points, bands at 1 k-point): 27 s on 16 vCPUs (AMD EPYC).", "Our DFT code, r²SCAN single point with band energies (4 atoms, 196 k-points, bands at 4 k-points): 8 s on 4 vCPUs (AMD EPYC).", "Our DFT code, r²SCAN DFPT Γ-point phonons, permittivity and Born charges with their ground state (4 atoms, 256 k-points, 864-point k-mesh for the density and further k-points of its own for the field's response): 47 s on 4 vCPUs (AMD EPYC 9R45).", "pydefect, finite-size charge corrections, 30 runs: 2 to 3 s each on 4 vCPUs, summing to 73 s.", "Its runs, timed or not, include those on the perfect crystal, and the semilocal search for the defect's structures."]}}